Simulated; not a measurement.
{"formula": "Sc4NiRh2Ag", "space_group": "R-3m", "property": "electric field gradients and quadrupole couplings", "method": {"name": "r²SCAN", "program": "our DFT code", "known_error": "In our tests on 74 crystals, 83 quadrupole couplings of various elements lay typically 10% from the measured ones, and within 25% four times in five, though small ones can be far off."}, "notes": ["The gradients are for atoms at rest. Vzz is the tensor's principal value of largest size. A coupling is the size of eQVzz/h, for the isotope's tabulated quadrupole moment Q (Stone, IAEA, INDC(NDS)-0833, 2021). A site's number counts its element's sites in the structure's order.", "The gradient at Ni is less sure than the known error says. In our repeats of gradients over 0.3 × 10²¹ V/m² that passed our other checks, our DFT code's and VASP's sizes differed by over a quarter at 17 of 48 sites of Ni and 12 of 44 of Ir, against 4% of all others."], "caution": "Some of these results are doubtful; see the notes after them.", "structure": {"cell": {"a": 4.589, "c": 22.565}, "sites": [["Sc", "6c", 0, 0, 0.12], ["Sc", "6c", 0, 0, 0.3712], ["Ni", "3a", 0, 0, 0], ["Rh", "6c", 0, 0, 0.2506], ["Ag", "3b", 0, 0, 0.5]], "relaxed_in": "r²SCAN", "starting_structure": "a calculated one from the Alexandria database"}, "values": {"sites": {"Sc1": {"Vzz_1e21_V_per_m2": 0.03}, "Sc2": {"Vzz_1e21_V_per_m2": 0.06, "asymmetry": 0.0, "Vzz_axis": "along c (along its bonds to Ag and Rh)", "isotope": "45Sc", "quadrupole_coupling_size_MHz": 0.299, "highest_NQR_line_MHz": 0.064}, "Ni": {"Vzz_1e21_V_per_m2": 1.13, "asymmetry": 0.0, "isotope": "61Ni", "quadrupole_coupling_size_MHz": 4.41, "highest_NQR_line_MHz": 2.2}, "Rh": {"Vzz_1e21_V_per_m2": -0.68, "asymmetry": 0.0}, "Ag": {"Vzz_1e21_V_per_m2": -1.38, "asymmetry": 0.0}}}, "ground_state": {"method": "r²SCAN", "program": "our DFT code", "energy_above_hull_meV_per_atom": 35, "magnetic_order": "none"}, "notes_on_the_results": {"notes": ["At Sc2, a coarser mesh of k-points changes the gradient by 11%.", "At Ni, Rh and Ag, a coarser mesh of k-points may change the gradient by up to a quarter, or by 0.04 × 10²¹ V/m² where it is small.", "At Sc1 the asymmetry comes out as 0.00, with Vzz along c (along its bonds to Ni and Rh), and 45Sc's coupling and highest NQR line as 0.173 and 0.037 MHz. Only Vzz is given as a value, and it shows only that the gradient is near zero, since in a metal so small a one may be mostly the k-mesh's noise."]}, "run_times": {"this_property": ["Our DFT code, r²SCAN single point with electric field gradients (8 atoms, 2,916 k-points): 19 s on 16 vCPUs (AMD EPYC).", "Our DFT code, r²SCAN single point with electric field gradients (8 atoms, 1,372 k-points): 29 s on 4 vCPUs (AMD EPYC).", "Together these used 7.0 vCPU-minutes."]}}